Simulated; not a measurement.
{"formula": "C16H13N3S", "space_group": "P-1", "property": "band gap", "method": {"name": "HSE06, without phonons or spin–orbit coupling, but for the values that name the coupling", "program": "dft", "known_error": ""}, "notes": ["Coordinates of k are in the reciprocal axes of the conventional cell."], "structure": {"cell": {"a": 8.438, "b": 8.98, "c": 10.701, "alpha": 60.58, "beta": 67.41, "gamma": 82.88}, "sites": [["C", "2i", 0.0231, 0.3305, 0.3328], ["C", "2i", 0.0404, 0.1974, 0.5886], ["C", "2i", 0.0681, 0.4692, 0.1807], ["C", "2i", 0.1073, 0.3156, 0.4295], ["C", "2i", 0.1149, 0.8997, 0.352], ["C", "2i", 0.1239, 0.7791, 0.6117], ["C", "2i", 0.1345, 0.1666, 0.692], ["C", "2i", 0.1934, 0.8913, 0.4496], ["C", "2i", 0.2682, 0.4252, 0.3572], ["C", "2i", 0.2438, 0.9189, 0.0594], ["C", "2i", 0.2953, 0.5194, 0.4203], ["C", "2i", 0.3537, 0.9825, 0.3877], ["C", "2i", 0.3982, 0.4347, 0.2232], ["C", "2i", 0.4486, 0.6192, 0.3522], ["C", "2i", 0.4224, 0.3745, 0.7793], ["C", "2i", 0.4485, 0.4664, 0.844], ["H", "2i", 0.0951, 0.2471, 0.7476], ["H", "2i", 0.1085, 0.033, 0.7832], ["H", "2i", 0.1446, 0.6942, 0.8213], ["H", "2i", 0.1303, 0.9137, 0.0365], ["H", "2i", 0.1958, 0.5149, 0.5231], ["H", "2i", 0.2729, 0.1918, 0.6271], ["H", "2i", 0.3073, 0.8429, 0.6651], ["H", "2i", 0.2739, 0.7899, 0.129], ["H", "2i", 0.3538, 0.9817, 0.9505], ["H", "2i", 0.3005, 0.3009, 0.8303], ["H", "2i", 0.3818, 0.3587, 0.1751], ["H", "2i", 0.3471, 0.4648, 0.9445], ["H", "2i", 0.4683, 0.6894, 0.4039], ["N", "2i", 0.0908, 0.5842, 0.0583], ["N", "2i", 0.1981, 0.77, 0.705], ["N", "2i", 0.4876, 0.0478, 0.3467], ["S", "2i", 0.2203, 0.0458, 0.1543]], "relaxed_in": "r²SCAN+rVV10", "starting_structure": "a measured one from the Crystallography Open Database"}, "values": {"band_gap_eV": 3.09, "gap_type": "indirect, but nearly direct", "valence_top_at": "Γ", "conduction_bottom_at": "zone-boundary point k = (0, 0, 0.5)", "least_direct_gap_eV": 3.1, "least_direct_gap_at": "zone-boundary point k = (0, 0, 0.5)", "band_gap_with_spin_orbit_eV": 3.09}, "ground_state": {"method": "r²SCAN+rVV10", "program": "dft", "energy_above_hull_meV_per_atom": 222, "band_gap_eV": 2.41, "magnetic_order": "none"}, "notes_on_the_results": {"notes": ["Spin–orbit coupling doesn't change the gap in r²SCAN on this structure, and so is taken not to change HSE06's.", "The remaining notes are on the crystal's structure and ground state.", "Its volume ends 6% smaller than in the measured structure from which it began. The calculation leaves out thermal and zero-point expansion."]}, "run_times": {"this_property": ["HSE06 single point with band energies (66 atoms, 18 k-points, bands at 6 k-points): 41 s on 32 vCPUs (Intel Xeon).", "r²SCAN single point, 2 runs (66 atoms): 6 s (18 k-points) and 33 s (80 k-points) on 16 vCPUs.", "r²SCAN single point with band energies, 2 runs (66 atoms, 18 k-points): 15 s (bands at 76 k-points) and 17 s (bands at 14 k-points) on 16 vCPUs.", "r²SCAN+SOC single point with band energies (66 atoms, 18 k-points, with a search for the band edges over many further k-points): 18 s on 16 vCPUs (AMD EPYC).", "Together these used 46 vCPU-minutes.", "Of these, the runs added for a study of the band edges with spin–orbit coupling (methods run: r²SCAN, r²SCAN+SOC) used 24 vCPU-minutes.", "A calculation may also rest on runs that weren't added for it."]}}